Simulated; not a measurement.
{"formula": "CsRbAgP", "space_group": "Ama2", "property": "band gap", "method": {"name": "HSE06, without phonons or spin–orbit coupling, but for the values that name the coupling", "program": "dft", "known_error": "In our tests on 80 compounds of Cu or Ag, HSE06 missed the measured gap by 0.35 eV on average, and was usually too narrow."}, "values": {"band_gap_eV": 1.73, "gap_type": "direct", "valence_top_at": "Γ", "conduction_bottom_at": "Γ", "least_direct_gap_eV": 1.73, "band_gap_with_spin_orbit_eV": 1.73}, "structure": {"cell": {"a": 6.175, "b": 7.91, "c": 10.572}, "sites": [["Cs", "4b", 0.25, 0.1419, 0], ["Rb", "4b", 0.25, 0.1425, 0.3406], ["Ag", "4a", 0, 0, 0.6726], ["P", "4b", 0.25, 0.2391, 0.6672]], "relaxed_in": "r²SCAN+rVV10", "starting_structure": "a calculated one from the Open Quantum Materials Database"}, "ground_state": {"method": "r²SCAN+rVV10", "program": "dft", "energy_above_hull_meV_per_atom": 9, "band_gap_eV": 1.32, "magnetic_order": "none"}, "notes_on_the_results": {"notes": ["Spin–orbit coupling doesn't change the gap in r²SCAN on this structure, and so is taken not to change HSE06's."]}, "run_times": {"this_property": ["HSE06 single point with band energies (8 atoms, 64 k-points, bands at 2 k-points): 38 s on 16 vCPUs (Intel Xeon).", "r²SCAN single point, 2 runs (8 atoms): 9 s (36 k-points) and 25 s (144 k-points) on 4 vCPUs (Intel Xeon).", "r²SCAN single point with band energies, 2 runs (8 atoms, 36 k-points): 13 s (bands at 4 k-points) and 26 s (bands at 53 k-points) on 4 vCPUs (Intel Xeon).", "r²SCAN+SOC single point with band energies (8 atoms, 36 k-points, with a search for the band edges over many further k-points): 37 s on 16 vCPUs (Intel Xeon).", "Together these used 25 vCPU-minutes.", "Of these, the runs added for a study of the band edges with spin–orbit coupling (methods run: r²SCAN, r²SCAN+SOC) used 15 vCPU-minutes.", "A calculation may also rest on runs that weren't added for it."]}}